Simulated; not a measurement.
{"formula": "Fe2Rh3Si", "space_group": "Cmmm", "property": "magnetocrystalline anisotropy and orbital moments", "method": {"name": "r²SCAN with spin–orbit coupling, in the projected form, by second variation, summed by tetrahedra", "program": "dft", "known_error": "On 20 ferromagnetic metals in our tests, given their measured structures and orders, it had the measured easy direction for 16 and the anisotropy constant within a factor of two for 10, but another order can reverse its sign. r²SCAN has no unique form for spins that can tilt. On 60 random magnets with small cells, in the DFT code but with smearing, older PAW data and coarser k-meshes, the spin–orbit part in its multicollinear form, which we trust less, differed from the projected form's by a median of 21%, and had the other sign for 6. In the projected form, second variation came within 10% of self-consistent runs for 56 of the 58 of those that had both."}, "notes": ["The anisotropy field is 2K/M, the magnetic hardness is √(K/μ₀M²), and the bound on the energy product is for a coercivity as large as that field.", "The anisotropy is for 0 K, and includes the dipolar energy. We haven't tested the orbital moments against measurements.", "An element's sites are numbered as they come in the structure.", "The remaining notes are on the crystal's structure and ground state.", "r²SCAN puts the magnetic metals Cr, Fe and Co too low in energy beside many of their compounds, so one that has been made can seem unstable, most of all where that element is among its competing phases.", "r²SCAN can give a metal moments that are too large, or that the real one lacks, and can choose the wrong order."], "values": {"anisotropy_constant_MJ_per_m3": 0.13, "anisotropy_energy_meV_per_magnetic_atom": 0.032, "easy_axis": "b", "hard_axis": "c", "direction_is_clear_of_the_k_point_error": true, "anisotropy_field_T": 0.27, "magnetic_hardness_parameter": 0.34, "bound_on_the_energy_product_kJ_per_m3": 204, "spin_magnetisation_T": 1.21, "orbital_moments_μB": {"spins along b": {"Fe1": 0.077, "Fe2": 0.06, "Fe3": 0.063, "Rh1": 0.038, "Rh2": 0.022}, "spins along a": {"Fe1": 0.068, "Fe2": 0.054, "Fe3": 0.065, "Rh1": 0.03, "Rh2": 0.025}}}, "structure": {"cell": {"a": 4.037, "b": 12.145, "c": 6.406}, "sites": [["Fe", "2a", 0, 0, 0], ["Fe", "2d", 0, 0, 0.5], ["Fe", "4i", 0, 0.3329, 0], ["Rh", "4l", 0, 0.5, 0.2635], ["Rh", "8n", 0, 0.1698, 0.2728], ["Si", "4j", 0, 0.3381, 0.5]], "relaxed_in": "r²SCAN", "starting_structure": "a calculated one from the Alexandria database"}, "ground_state": {"method": "r²SCAN", "program": "dft", "energy_above_hull_meV_per_atom": 35, "magnetic_order": "ferromagnetic"}, "notes_on_the_results": {"notes": ["Spin–orbit coupling is added to the collinear state by second variation. In r²SCAN the spin moments within atomic spheres are Fe1 3.44, Fe2 3.31, Fe3 3.36, Rh1 0.64, Rh2 0.51 μB. The magnetic atoms are taken to be those of Fe1, Fe2 and Fe3.", "The easiest direction is b. Spins along a cost 0.0323 meV per magnetic atom more, and along c, the hardest, 0.1560. The barrier between the first two is K = 0.132 MJ/m³, to within about 0.040 from the k-points and how they are summed.", "In meV per magnetic atom, the energy along a less that along b is made of +0.0334 from spin–orbit coupling in second variation with smearing, +0.0062 from removing the smearing and −0.0072 from the dipolar fields between the atoms (without a sample's shape). Half the change in each element's spin–orbit energy is Fe +0.0452, Rh −0.0127, Si −0.0002. That splits what two elements cause together equally between them, and would add up to the first part if second order were exact.", "Orbital moments are means over a site's atoms, projected on orthogonalised (Löwdin) atomic orbitals, in second variation, and positive where parallel to the atom's spin.", "The dipolar part is summed over the spin density of the run without spin–orbit coupling. It leaves out each atom's field on itself, taking an atom to be all the points that lie nearest to it. With touching spheres as the atoms, it would be −0.0073 meV per magnetic atom, in place of −0.0072.", "In its projected form, r²SCAN sees the spin density only along the direction that is being tested, so a tilt of the spins away from that direction has no exchange field.", "The finest k-mesh has 2,400 points. The directions' energies are summed on it by tetrahedra, which have no smearing but converge more slowly with the k-mesh. The density, the spin and orbital moments and the elements' shares have a Gaussian smearing of 0.1 eV. The PAW data and the cutoff, of 561 eV, are the defaults of the DFT code."]}, "run_times": {"this_property": ["r²SCAN single point (12 atoms, 300 k-points, spin-polarised): 45 s on 8 vCPUs (Intel Xeon).", "NumPy and SciPy, dipolar sum over the spin density: 8 s on 8 vCPUs (Intel Xeon).", "r²SCAN single point with force-theorem magnetic anisotropy, continued from the converged state (12 atoms, 300 k-points, 2,400-point k-mesh for the non-self-consistent bands, spin-polarised): 7.2 min on 8 vCPUs (Intel Xeon).", "Together these used 65 vCPU-minutes."]}}